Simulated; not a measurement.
{"formula": "Ca5Te4Se", "space_group": "Immm", "property": "effective masses", "method": {"name": "r²SCAN+rVV10 without spin–orbit coupling or phonons, as the bare bands' conductivity masses, averaged over each edge's carriers at 300 K", "program": "The DFT code and BoltzTraP2 26.3.1", "known_error": "In our tests against HSE06 with spin–orbit coupling, r²SCAN's mean masses were 8% off for the electrons of 12 semiconductors and 13% off for the holes of nine, which were mostly too light."}, "notes": ["A carrier's mass is the harmonic mean over directions.", "The distance to the next band is the least at one k-point, among the states within 0.1 eV of the edge.", "Spin–orbit coupling on its heavy atoms can change the masses markedly.", "Coordinates of k are in the reciprocal axes of the conventional cell.", "The remaining notes are on the crystal's structure and ground state.", "The gap in r²SCAN+rVV10 is typically 20 to 30% too narrow, by our tests.", "With spin–orbit coupling a gap in r²SCAN+rVV10 is usually too narrow, so it needn't be nearer the real one than the gap without."], "structure": {"cell": {"a": 4.417, "b": 6.276, "c": 22.169}, "sites": [["Ca", "2a", 0, 0, 0], ["Ca", "4i", 0, 0, 0.2018], ["Ca", "4i", 0, 0, 0.4077], ["Te", "4j", 0.5, 0, 0.0995], ["Te", "4j", 0.5, 0, 0.3034], ["Se", "2d", 0.5, 0, 0.5]], "relaxed_in": "r²SCAN+rVV10", "starting_structure": "a calculated one from the Alexandria database"}, "values": {"electron_mass_mₑ": 0.39, "electron_masses_by_direction_mₑ": {"along b": 0.35, "along a": 0.39, "along c": 0.45}, "electron_density_of_states_mass_mₑ": 0.95, "effective_density_of_conduction_states_at_300_K_per_cm3": 2.3e+19, "conduction_bottom_at": "zone-boundary point k = (0.5, 0, 0.5)", "distance_to_the_next_conduction_band_eV": 0.06, "hole_mass_mₑ": 0.5, "hole_masses_by_direction_mₑ": {"along a": 0.29, "along c": 0.78, "along b": 0.81}, "hole_density_of_states_mass_mₑ": 0.53, "effective_density_of_valence_states_at_300_K_per_cm3": 9.8e+18, "valence_top_at": "Γ", "distance_to_the_next_valence_band_eV": 0.03}, "ground_state": {"method": "r²SCAN+rVV10", "program": "dft", "energy_above_hull_meV_per_atom": 17, "magnetic_order": "none"}, "run_times": {"this_property": ["r²SCAN+rVV10 single point with band energies (10 atoms, 25 k-points, bands at 40 k-points): 22 s on 4 vCPUs (AMD EPYC).", "r²SCAN+rVV10 single point with band energies, 5 runs (10 atoms, 25 k-points): from 15 s (bands at 250 k-points) to 24 s (bands at 320 k-points) on 16 vCPUs (AMD EPYC), summing to 87 s.", "BoltzTraP2, band interpolation and Boltzmann transport (10 atoms, 5 bands, 656 irreducible k-points): 16 s on 4 vCPUs (AMD EPYC).", "Together these used 26 vCPU-minutes."]}}